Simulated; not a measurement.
{"property": "migration barrier of a dopant or an impurity", "host": "TiO2", "host_structure": "rutile", "guest": "Ru", "defect": "interstitial Ru", "charge": 2, "unpaired_electrons": 0, "choice_of_charge": "A rough first look in r²SCAN tried the charges +4, +3, +2 and +1, and set aside +1, for which it had no lowest form that held its carriers. This one was taken as the lowest of the rest over part of the gap. It needn't be the stable one at a given Fermi level.", "definition": "The highest point of the lowest path that was found on which the guest can travel without end in at least one direction, counted from the defect's lowest form (a form is a relaxed local minimum), at a fixed charge and spin. As for diffusion in equilibrium, the path needn't pass through that form, though a guest that starts there has to get out of it first. The guest may take a host atom's site while that atom stays beside it (within 3.3 Å for the lowest form, unless the path has a lower one, and about 4.5 Å on the way, or 0.3 Å more in the larger cell). It leaves out the energy to form the defect, and any trapping at others.", "method": "Plane-wave PAW DFT in our DFT code, on the host's r²SCAN lattice, with the supercell fixed and all atoms free. Forms were relaxed from many starts and joined by climbing-image elastic bands, in r²SCAN at 420 eV, in 72 sites with one mean-value k-point. The search then went on from its low forms and hops in 270 sites with one mean-value k-point. In all it took 112 relaxations and 91 bands in r²SCAN. r²SCAN's barrier is from single points on the deciding structures, at 520 eV with 2×2×2 k-points. HSE06's adds to each of those the change from r²SCAN to HSE06 in the 72-site cell, where both relaxed the forms and the bands. HSE06 had no search of its own. The barrier has no spin polarisation. Single points at 420 eV, with the searches' k-points, then tested the lowest form and the highest saddle against r²SCAN's triplet and, if that lay under 2.5 eV above, against a start with opposite spins. Warnings about magnetism can come from those. A charged cell has a uniform background, and no correction, which would nearly cancel in a barrier. There is no zero-point, thermal, spin–orbit or added dispersion term.", "known_errors": "Against measured barriers of interstitials, r²SCAN missed 13 in covalent semiconductors, mostly silicon, by 0.11 eV on average (at worst 0.75 too low); 5 of H, Li and He in TiO₂, SnO₂ and In₂O₃ by 0.42 eV on average (at worst 1.15 too low); and 10 loosely measured ones, most in nitrides, by 0.43 eV on average (at worst 1.15 too low). HSE06 did about as well. None was of a halogen or in HfO₂, ZrO₂ or Al₂O₃, and a measured barrier can include trapping or be along a harder direction. The search can miss a lower form or path. A second one, with other random starts and twice the effort, moved 3 of 97 barriers by over 0.1 eV. VASP, on the same structures, came within 0.02 eV of 18 r²SCAN barriers of closed-shell defects in hosts with a gap, on average, and 0.11 at worst.", "doubts": ["Some of these results are doubtful; see the notes after them."], "migration_barrier_eV": {"r2SCAN": 3.0, "HSE06": 3.1}, "r2SCAN_barrier_is_for_travel": "along [0 0 1]", "directions": {"about": "These are r²SCAN's as relaxed, and those by extent count from form A. Directions and planes are in the conventional cell, and stand for their equivalents, which together may span more dimensions than one path does. All but the lowest had a lighter search, and so are upper bounds.", "r2SCAN_barriers_by_extent_of_travel_eV": {"along [0 0 1]": 3.0, "in all three dimensions": 3.19}}, "path": {"about": "Structures and energies here are r²SCAN's as relaxed, before the final single points, and energies count from form A. A letter stands for all of a form's copies by symmetry, and a hop may be taken either way. Up to five of the lowest forms are listed, with those on the path. Other atoms than those named may lie well off their sites.", "forms": {"A": {"r2SCAN_energy_eV": 0.0, "is": "Ru between the sites. Nearest to the guest are 6 O at 1.99 to 2.08 Å."}, "B": {"r2SCAN_energy_eV": 0.56, "is": "Ru on a site of Ti, with a displaced Ti atom 2.5 Å from it. Nearest to the guest are 6 O at 2.00 to 2.08 Å and 1 Ti at 2.48 Å."}, "C": {"r2SCAN_energy_eV": 0.71, "is": "Ru on a site of Ti, with a displaced Ti atom 2.3 Å from it. Nearest to the guest are 6 O at 1.99 to 2.10 Å and 1 Ti at 2.34 Å."}, "D": {"r2SCAN_energy_eV": 0.9, "is": "Ru on a site of Ti, with a displaced Ti atom 2.5 Å from it. Nearest to the guest are 6 O at 2.00 to 2.06 Å."}, "E": {"r2SCAN_energy_eV": 1.63, "is": "Ru on a site of Ti, with a displaced Ti atom 2.5 Å from it. Nearest to the guest are 6 O at 1.99 to 2.06 Å and 1 Ti at 2.45 Å."}}, "hops": [{"hop": 1, "between": ["A", "A"], "largest_moves": "Ru by 1.5 Å", "r2SCAN_energies_along_it_eV": [0.01, 0.49, 3.0, 1.54, 0.12, 0.0], "is_the_highest": true}], "a_sequence_of_hops_that_repeats": [1], "at_the_highest_saddle": "Nearest to the guest are 6 O at 1.94 to 2.39 Å and 1 Ti at 2.40 Å."}, "r2SCAN_as_relaxed_by_sites_in_the_supercell_eV": {"72": 2.99, "270": 3.0, "72, for the larger cell's form and saddle": 3.01}, "structures": {"about": "The cells are the host's r²SCAN ones. The atoms are those within 4.5 Å of the guest, in Å from it, as r²SCAN relaxed them. The saddle needn't lie beside the lowest form.", "space_group": "P4_2/mnm (136)", "conventional_cell_ang": [[4.597, 0.0, 0.0], [0.0, 4.597, 0.0], [0.0, 0.0, 2.953]], "supercell_ang": [[13.791, 0.0, 0.0], [0.0, 13.791, 0.0], [0.0, 0.0, 14.767]], "lowest_form": ["Ru 0.00 0.00 0.00", "O -1.09 -1.67 0.00", "O 1.22 1.57 0.00", "O -1.35 0.71 1.39", "O -1.35 0.71 -1.39", "O 1.30 -0.88 1.36", "O 1.30 -0.88 -1.36", "Ti 0.03 2.18 1.46", "Ti 0.02 2.19 -1.47", "Ti -2.64 -0.21 -0.01", "Ti 2.66 -0.07 0.00", "Ti -0.02 -2.54 1.51", "Ti -0.02 -2.55 -1.51", "O -0.91 3.07 0.00", "O 0.91 1.30 2.94", "O 0.91 1.30 -2.95", "O 0.92 -3.28 0.00", "O -0.90 -1.52 2.93", "O -0.90 -1.52 -2.94", "O 3.29 0.76 1.54", "O 3.29 0.75 -1.55", "O -3.28 -1.01 1.53", "Ti 2.28 -0.12 -2.98", "O -3.28 -1.01 -1.54", "Ti 2.30 -0.13 2.98", "Ti -2.30 -0.12 2.99", "Ti -2.29 -0.14 -3.00", "O -3.75 1.29 0.00", "O 3.74 -1.54 0.00", "O 1.38 3.66 1.50", "O 1.38 3.67 -1.51", "O -0.90 3.08 2.95", "O -1.39 -3.86 1.48", "O -1.39 -3.86 -1.49", "O -0.90 3.08 -2.96"], "highest_saddle": ["Ru 0.00 0.00 0.00", "O -1.62 0.82 -0.68", "O 1.25 1.27 0.81", "O 1.53 -1.20 -0.47", "O -0.88 -1.82 0.76", "O -1.05 0.49 1.89", "O 0.87 1.00 -1.99", "Ti 0.00 2.31 -0.66", "Ti -2.48 -0.31 0.82", "Ti 2.61 -0.24 0.85", "O -0.81 -1.68 -2.08", "Ti 0.05 -2.82 -0.63", "O 1.51 -1.20 2.32", "Ti 0.09 2.03 2.36", "O -0.80 2.97 0.90", "Ti -2.37 -0.28 -2.17", "Ti 2.48 -0.30 -2.17", "O -3.13 -1.23 -0.68", "O 3.35 0.58 -0.68", "Ti 0.08 -2.59 2.33", "O 0.99 -3.53 0.86", "O -0.80 2.97 -2.22", "O 1.49 3.49 -0.67", "O -1.34 0.59 -3.59", "O -3.72 1.09 0.86", "Ti 0.08 1.90 -3.55", "O 1.48 -1.19 -3.58", "O 0.98 1.09 3.79", "O -3.15 -1.17 2.35", "O 3.36 0.58 2.41", "O -0.82 -1.70 3.77", "O 0.99 -3.50 -2.15", "O 3.87 -1.70 0.85", "Ti 0.04 -2.50 -3.54", "O -1.31 -4.08 -0.66", "O 1.50 3.41 2.32", "O -3.69 1.08 -2.15", "Ti 2.33 -0.34 3.77"]}, "notes_on_the_results": {"doubts": ["The test that the top is a first-order saddle didn't settle."]}, "warnings_in_any_run_including_those_set_aside": {"cutoff_below_recommended": "The cutoff of 420 eV is below the recommended 500 eV.", "changed_orbitals": "An atom's p, d or f electrons moved to other orbitals or atoms between two SCF runs.", "neb_electronic_states": "The barrier may be based on energies from two different electronic states.", "neb_end_point": "The last end point has a residual force of 0.131 eV/Å, so the barrier from this end point is underestimated.", "barrier_in_doubt": "Irregular forces or failed SCFs left it unclear whether the highest-energy image is a first-order saddle point.", "lost_moment": "An atom or the cell lost its initial magnetic moment."}, "run_times": ["a first look at one charge, with several r²SCAN relaxations side by side, in our DFT code (73 atoms): 306 s on 16 vCPUs (AMD EPYC).", "a stretch of the search, which is many r²SCAN relaxations and elastic bands, in our DFT code, 6 runs (73 to 271 atoms): 2,054 to 10,513 s each on 16 vCPUs (AMD EPYC).", "r²SCAN single point, in our DFT code, 3 runs (73 atoms): 15 to 18 s each on 16 vCPUs (AMD EPYC).", "r²SCAN single point, at the higher cutoff and on the finer mesh, in our DFT code, 3 runs (271 atoms): 359 to 407 s each on 16 vCPUs (AMD EPYC).", "relaxations in r²SCAN and then in HSE06, in our DFT code (73 atoms): 74 s on 16 vCPUs (AMD EPYC).", "elastic bands in r²SCAN and then in HSE06, with their ends' relaxations, in our DFT code, 2 runs (73 atoms): 498 to 600 s each on 16 vCPUs (AMD EPYC).", "HSE06 single point, in our DFT code (73 atoms): 44 s on 16 vCPUs (AMD EPYC).", "r²SCAN single points that test a closed shell against spin-polarised states, in our DFT code (271 atoms): 1,041 s on 16 vCPUs (AMD EPYC).", "r²SCAN and HSE06 single points that test a closed shell against spin-polarised states, in our DFT code, 2 runs (73 atoms): 268 to 284 s each on 16 vCPUs (AMD EPYC)."]}